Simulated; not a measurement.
{"formula": "Mg2PtGa2", "space_group": "C2/m", "property": "Bader charges", "method": {"name": "r²SCAN, with Bader's analysis of the density", "program": "our DFT code", "known_error": "In our tests on over 100 crystals, our DFT code's and VASP's mean charges of an element differed by 0.01 e in the median, and by about 0.3 e at most, in perchlorates, where our DFT code's match a calculation with all the electrons."}, "notes": ["Sites are numbered by element in the order of the structure's list, and are given only where an element's atoms differ by 0.05 e or more.", "A Bader charge is not an oxidation state: in a salt it's usually smaller, and in an alloy it also counts how the atoms share the space.", "Our own script averages the atoms' charges, and gives any maximum of the density on a bond between two like atoms of a non-metal or metalloid to those atoms.", "Electrons between the atoms, as in an electride, count as an atom's unless the density has a maximum there.", "The values leave out spin–orbit coupling."], "structure": {"cell": {"a": 9.684, "b": 4.047, "c": 10.249, "beta": 114.38}, "sites": [["Mg", "4i", 0.008, 0, 0.182], ["Mg", "4i", 0.1887, 0, 0.6206], ["Pt", "4i", 0.2917, 0, 0.1762], ["Ga", "4i", 0.35, 0, 0.9514], ["Ga", "4i", 0.4625, 0, 0.6036]], "relaxed_in": "r²SCAN", "starting_structure": "a calculated one from the Alexandria database"}, "values": {"mean_charges_e": {"Mg": 1.58, "Pt": -2.14, "Ga": -0.51}, "charges_of_unlike_sites_e": {"Ga1": 0.11, "Ga2": -1.13}, "mean_basin_volumes_Å3": {"Mg": 6.7, "Pt": 31.0, "Ga": 23.5}}, "ground_state": {"method": "r²SCAN", "program": "our DFT code", "energy_above_hull_meV_per_atom": 51, "magnetic_order": "none"}, "run_times": {"this_property": ["Our DFT code, r²SCAN single point with Bader charges (10 atoms, 540 k-points): 16 s on 16 vCPUs (AMD EPYC)."]}}